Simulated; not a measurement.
{"material": "amorphous Al₀.₆Zr₀.₄O₁.₇ on monolayer MoSe₂", "family": "amorphous insulators on monolayer channels", "design": {"channel": "MoSe2", "host": "Al", "guest": "Zr", "share": 0.4, "nitrogen": 0}, "what": "one cell of amorphous Al₀.₆Zr₀.₄O₁.₇", "formula": "Al24Zr16O68", "method": "Quenched from the melt with the learned potential PET-MAD, which also gave the vibrations, and relaxed with its cell in r²SCAN (our DFT code). The gap with vibrations is from one snapshot, so its difference from the gap at rest is noisy. A gap is at Γ. It passes over one filled level for every 20 anions, and up to as many empty ones that are spread over fewer than ten atoms. The optical permittivity is from r²SCAN in VASP.", "check_against_measurements": {"summary": "This method failed its check, against 20 barriers for holes by photoemission on MoS₂ and WS₂ of one or more layers. A change of insulator was 1.31 eV off (root mean square), where 0.5 was allowed and predicting no change gives 1.28. The values were 1.0 eV off, and the worst, one each of TiO₂ and ZnO, 2.5 eV. Three changes of channel on silica were 0.95 eV off, against 0.57. Six conduction edges by internal photoemission were from 0.4 eV too low to 1.4 eV too high. These figures are from before hydrogen was tethered to the anions in the melt. The channel's gap, which the barrier for electrons subtracts, is unchecked, as are the density, the permittivity and the bonds.", "properties": {}}, "caveats": ["By our own rule, a cell is partly crystallised if its cations' strongest Bragg peak is over half a perfect crystal's. Glassy ones have 0.15 to 0.4 of it, and some lie between.", "The hybrid's gaps of these glasses can miss those of real films by about 2 eV either way. Silica's is 9.9 eV against a measured 8.9 (Afanas'ev and Stesmans, 2000)."], "quench_ps": 14.1, "partly_crystallised": false, "density_g_cm3": 4.094, "optical_permittivity_zz": 3.434, "gap_ev": {"r2scan": 4.338, "hse06": 5.455, "dielectric_dependent_pbe0": 6.63, "dielectric_dependent_pbe0_with_vibrations": 6.366}, "cations": {"Al": {"anions_around": 4.75, "median_bond_angstrom": 1.817}, "Zr": {"anions_around": 6.25, "median_bond_angstrom": 2.122}}, "largest_force_left_ev_angstrom": 0.028, "structure_from_learned_potential": {"lattice_angstrom": [[10.938, 0.0, 0.0], [0.0, 10.938, 0.0], [0.0, 0.0, 10.938]], "sites_fractional": [["O", 0.2629, 0.5211, 0.9712], ["O", 0.3994, 0.4915, 0.3158], ["Al", 0.2672, 0.3947, 0.3163], ["O", 0.3641, 0.2821, 0.8583], ["O", 0.4833, 0.7659, 0.3326], ["O", 0.0586, 0.8599, 0.4553], ["O", 0.5185, 0.9564, 0.1949], ["O", 0.684, 0.3216, 0.1571], ["O", 0.4913, 0.2191, 0.2607], ["Al", 0.0625, 0.7895, 0.719], ["O", 0.8165, 0.8988, 0.433], ["Zr", 0.155, 0.6779, 0.9566], ["O", 0.5986, 0.7181, 0.0367], ["Zr", 0.1271, 0.0271, 0.0563], ["O", 0.5259, 0.4504, 0.9892], ["Zr", 0.6843, 0.435, 0.8828], ["O", 0.1427, 0.197, 0.1274], ["Zr", 0.5261, 0.407, 0.1772], ["Zr", 0.879, 0.2965, 0.5521], ["O", 0.9091, 0.7433, 0.6422], ["O", 0.1941, 0.0615, 0.8875], ["O", 0.6761, 0.0836, 0.3274], ["Zr", 0.3285, 0.6855, 0.6503], ["Al", 0.529, 0.7885, 0.1772], ["Zr", 0.5924, 0.444, 0.5617], ["Al", 0.6192, 0.1883, 0.4476], ["O", 0.2161, 0.793, 0.8169], ["O", 0.6406, 0.2513, 0.8516], ["Zr", 0.4908, 0.1413, 0.8728], ["O", 0.711, 0.3292, 0.4068], ["Al", 0.8368, 0.1263, 0.0705], ["Al", 0.555, 0.8949, 0.6984], ["Zr", 0.1588, 0.3794, 0.049], ["Al", 0.4021, 0.9637, 0.0778], ["Al", 0.5916, 0.1092, 0.1828], ["O", 0.6039, 0.8145, 0.8299], ["O", 0.0138, 0.4394, 0.6305], ["O", 0.9744, 0.3356, 0.0331], ["O", 0.2607, 0.2281, 0.3445], ["Al", 0.9486, 0.8851, 0.3396], ["O", 0.7635, 0.5324, 0.0283], ["O", 0.397, 0.8591, 0.6758], ["Zr", 0.6208, 0.914, 0.388], ["Al", 0.1259, 0.7119, 0.4631], ["O", 0.4477, 0.1294, 0.0546], ["O", 0.1153, 0.9425, 0.6847], ["O", 0.0172, 0.6263, 0.3931], ["Al", 0.7091, 0.7243, 0.9114], ["Al", 0.2777, 0.9468, 0.7795], ["O", 0.2865, 0.6932, 0.456], ["Al", 0.9398, 0.8423, 0.0789], ["O", 0.5117, 0.0566, 0.4832], ["O", 0.6435, 0.8477, 0.5718], ["Al", 0.962, 0.2887, 0.8673], ["O", 0.4109, 0.9431, 0.9088], ["O", 0.8751, 0.4275, 0.8485], ["O", 0.4868, 0.5946, 0.5391], ["O", 0.222, 0.2627, 0.6337], ["Zr", 0.3941, 0.4698, 0.8482], ["Al", 0.4212, 0.6334, 0.3926], ["O", 0.0461, 0.5581, 0.0439], ["O", 0.1248, 0.3004, 0.867], ["O", 0.7762, 0.4566, 0.6047], ["O", 0.4157, 0.6579, 0.8313], ["O", 0.1289, 0.423, 0.23], ["O", 0.0202, 0.6699, 0.8295], ["Al", 0.0967, 0.9989, 0.5342], ["Al", 0.3381, 0.1838, 0.1944], ["O", 0.6833, 0.8046, 0.2448], ["O", 0.8319, 0.7596, 0.0031], ["O", 0.347, 0.0929, 0.7224], ["O", 0.8793, 0.4881, 0.2251], ["O", 0.5535, 0.4484, 0.7406], ["Al", 0.4725, 0.7781, 0.9278], ["O", 0.1803, 0.443, 0.4472], ["Al", 0.9103, 0.4759, 0.0585], ["Al", 0.8076, 0.8577, 0.5901], ["O", 0.9243, 0.2282, 0.7138], ["Al", 0.0269, 0.4817, 0.34], ["O", 0.1007, 0.8302, 0.0477], ["Al", 0.8036, 0.3366, 0.2688], ["O", 0.3306, 0.3434, 0.1448], ["O", 0.7304, 0.1837, 0.5817], ["O", 0.2803, 0.0219, 0.1633], ["O", 0.9393, 0.9996, 0.0547], ["Zr", 0.3525, 0.1496, 0.5286], ["O", 0.5915, 0.0426, 0.7506], ["O", 0.8862, 0.2027, 0.2111], ["Zr", 0.7608, 0.6541, 0.1781], ["O", 0.9519, 0.3416, 0.3836], ["O", 0.8644, 0.1699, 0.9175], ["O", 0.9172, 0.7795, 0.2234], ["O", 0.6205, 0.5555, 0.2433], ["Zr", 0.8996, 0.5646, 0.7128], ["O", 0.2833, 0.5003, 0.6948], ["O", 0.244, 0.0245, 0.4845], ["Al", 0.2326, 0.2042, 0.7897], ["O", 0.0068, 0.1292, 0.4861], ["O", 0.5013, 0.2927, 0.5211], ["Al", 0.1731, 0.4146, 0.604], ["O", 0.1431, 0.6896, 0.6216], ["O", 0.8338, 0.9619, 0.7065], ["O", 0.3921, 0.7943, 0.0759], ["Zr", 0.7699, 0.1178, 0.7584], ["O", 0.735, 0.6075, 0.8024], ["O", 0.0341, 0.0071, 0.267], ["Zr", 0.0507, 0.1808, 0.3083], ["O", 0.688, 0.0791, 0.0613]]}, "structure_after_r2scan": {"lattice_angstrom": [[10.808, -0.162, -0.339], [-0.162, 10.976, -0.196], [-0.339, -0.196, 10.94]], "sites_fractional": [["O", 0.273, 0.524, 0.9832], ["O", 0.4056, 0.4864, 0.3259], ["Al", 0.2694, 0.3917, 0.3309], ["O", 0.3787, 0.279, 0.8648], ["O", 0.4753, 0.7631, 0.3198], ["O", 0.0562, 0.8595, 0.4589], ["O", 0.5242, 0.952, 0.1851], ["O", 0.6701, 0.2997, 0.1566], ["O", 0.4948, 0.2149, 0.2769], ["Al", 0.0713, 0.7916, 0.7281], ["O", 0.8132, 0.8995, 0.4377], ["Zr", 0.1747, 0.6894, 0.973], ["O", 0.5914, 0.7191, 0.0286], ["Zr", 0.1212, 0.0316, 0.044], ["O", 0.5322, 0.4481, 0.9889], ["Zr", 0.6844, 0.4392, 0.8752], ["O", 0.1354, 0.194, 0.13], ["Zr", 0.5247, 0.404, 0.1767], ["Zr", 0.8718, 0.2987, 0.5441], ["O", 0.9102, 0.745, 0.6483], ["O", 0.2008, 0.0697, 0.8888], ["O", 0.6804, 0.0834, 0.319], ["Zr", 0.3357, 0.6739, 0.6449], ["Al", 0.5246, 0.7835, 0.1689], ["Zr", 0.5836, 0.4493, 0.5634], ["Al", 0.607, 0.1932, 0.4261], ["O", 0.2094, 0.8148, 0.8418], ["O", 0.6512, 0.2564, 0.8436], ["Zr", 0.5105, 0.1397, 0.8876], ["O", 0.7135, 0.3293, 0.398], ["Al", 0.833, 0.1184, 0.054], ["Al", 0.554, 0.8933, 0.6948], ["Zr", 0.1645, 0.3861, 0.056], ["Al", 0.3985, 0.9649, 0.0755], ["Al", 0.5951, 0.1211, 0.1734], ["O", 0.6023, 0.8134, 0.8252], ["O", 0.0098, 0.4411, 0.6288], ["O", 0.9807, 0.3422, 0.0325], ["O", 0.2596, 0.2273, 0.3455], ["Al", 0.941, 0.887, 0.3461], ["O", 0.764, 0.5285, 0.0294], ["O", 0.3914, 0.8543, 0.68], ["Zr", 0.6194, 0.9197, 0.3814], ["Al", 0.1203, 0.7135, 0.4666], ["O", 0.4483, 0.1344, 0.065], ["O", 0.1219, 0.945, 0.6852], ["O", 0.0074, 0.6162, 0.4049], ["Al", 0.7058, 0.7261, 0.9104], ["Al", 0.2794, 0.9507, 0.7814], ["O", 0.2786, 0.6873, 0.4482], ["Al", 0.9448, 0.8399, 0.0908], ["O", 0.5082, 0.056, 0.4714], ["O", 0.6386, 0.8496, 0.568], ["Al", 0.9658, 0.2937, 0.8666], ["O", 0.4211, 0.9479, 0.9116], ["O", 0.8811, 0.4348, 0.8541], ["O", 0.4853, 0.6057, 0.5404], ["O", 0.22, 0.2569, 0.6391], ["Zr", 0.3885, 0.4669, 0.8547], ["Al", 0.4159, 0.638, 0.3898], ["O", 0.0575, 0.5691, 0.051], ["O", 0.133, 0.3045, 0.8701], ["O", 0.7668, 0.4516, 0.6119], ["O", 0.405, 0.6575, 0.8307], ["O", 0.1371, 0.4307, 0.2351], ["O", 0.0353, 0.665, 0.8316], ["Al", 0.0967, 0.0025, 0.5381], ["Al", 0.337, 0.1809, 0.2018], ["O", 0.6815, 0.7978, 0.2454], ["O", 0.8308, 0.7532, 0.0122], ["O", 0.3514, 0.0917, 0.726], ["O", 0.8834, 0.4808, 0.2206], ["O", 0.5416, 0.454, 0.7383], ["Al", 0.4699, 0.7835, 0.9202], ["O", 0.1792, 0.4352, 0.4543], ["Al", 0.9185, 0.4831, 0.0537], ["Al", 0.8064, 0.8559, 0.5925], ["O", 0.9206, 0.2384, 0.7103], ["Al", 0.0288, 0.4764, 0.3418], ["O", 0.103, 0.8351, 0.0624], ["Al", 0.8055, 0.3301, 0.261], ["O", 0.3336, 0.3369, 0.1472], ["O", 0.7244, 0.1817, 0.5684], ["O", 0.2783, 0.0217, 0.1585], ["O", 0.9303, 0.9906, 0.0454], ["Zr", 0.3582, 0.1451, 0.5395], ["O", 0.5915, 0.0421, 0.7508], ["O", 0.8822, 0.1974, 0.1973], ["Zr", 0.7643, 0.6519, 0.18], ["O", 0.9517, 0.3346, 0.3784], ["O", 0.8752, 0.1663, 0.9105], ["O", 0.9196, 0.7739, 0.231], ["O", 0.6228, 0.5513, 0.2395], ["Zr", 0.9038, 0.5672, 0.7192], ["O", 0.2805, 0.4964, 0.6948], ["O", 0.2391, 0.0282, 0.479], ["Al", 0.239, 0.2044, 0.795], ["O", 0.0053, 0.1281, 0.4859], ["O", 0.4969, 0.294, 0.5165], ["Al", 0.1669, 0.4047, 0.6076], ["O", 0.152, 0.6996, 0.6256], ["O", 0.8371, 0.966, 0.7069], ["O", 0.3784, 0.7909, 0.0622], ["Zr", 0.77, 0.1221, 0.7441], ["O", 0.7376, 0.6106, 0.8021], ["O", 0.0202, 0.0021, 0.268], ["Zr", 0.0481, 0.1742, 0.3094], ["O", 0.6732, 0.0856, 0.0351]]}, "run_times": ["r²SCAN and HSE06 on the channel in our DFT code, 2 runs (3 to 12 atoms): 10 to 58 s each on 16 vCPUs (AMD EPYC).", "melt, quench and vibrations of the glass with PET-MAD, 6 runs (108 atoms): 985 to 3,198 s each on 4 vCPUs (AMD EPYC, Intel Xeon).", "r²SCAN relaxation of the glass in our DFT code, 6 runs (108 atoms): 69 to 282 s each on 16 vCPUs (AMD EPYC, Intel Xeon).", "levels of the glass in our DFT code, once with HSE06 and twice with dielectric-dependent PBE0, 6 runs (108 atoms): 236 to 320 s each on 16 vCPUs (AMD EPYC).", "melt and quench of the film with PET-MAD, 16 runs (147 atoms): 2,376 to 3,524 s each on 4 vCPUs (AMD EPYC).", "relaxation of the sheet on the film with PET-MAD and D3, 16 runs (183 atoms): 466 to 1,079 s each on 4 vCPUs (AMD EPYC).", "r²SCAN+rVV10 relaxation of the stack in our DFT code, 16 runs (183 atoms): 92 to 202 s each on 16 vCPUs (AMD EPYC, Intel Xeon)."]}